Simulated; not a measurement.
{"material": "amorphous Ta₆₂Al₂₇Ba₁₁ oxide", "nominal_atomic_percent": {"Al": 8.81, "Ba": 3.59, "O": 67.37, "Ta": 20.23}, "how_its_cells_were_made": "The learned potential PET-MAD-S 1.6 cooled 6 melts of about 103 atoms (starting temperature 4000 to 4400 K) at 88 to 96 K/ps, with its pressure corrected to DFT's, to 45% of their starting temperature, and then to 300 K in a few ps. VASP, in r²SCAN+rVV10 without spin, then relaxed each glass's atoms and volume at 0 K. Springs kept the hot anions from pairing. So fast a quench leaves more disorder than a real glass has, and the composition may really crystallise or unmix.", "cell": "Number 3 of 6. One cell's values scatter about the glass's.", "atoms_in_the_cell": {"Al": 9, "Ba": 4, "O": 70, "Ta": 21}, "structure": {"method": "A learned potential's quench, last relaxed in r²SCAN+rVV10 by our DFT code.", "cubic_cell_side_angstrom": 11.305, "positions_angstrom": {"Al": [[7.62, 9.67, 10.87], [8.31, 7.53, 4.3], [5.24, 7.81, 4.22], [2.35, 6.5, 8.1], [10.79, 7.15, 9.41], [8.81, 1.72, 3.71], [3.73, 10.77, 10.14], [9.77, 4.76, 4.34], [4.54, 2.4, 5.91]], "Ba": [[5.16, 1.13, 1.66], [5.76, 8.22, 7.94], [1.34, 2.68, 10.29], [1.25, 0.45, 3.35]], "O": [[2.18, 6.09, 4.26], [3.73, 10.54, 3.04], [10.12, 0.64, 4.51], [1.07, 8.58, 4.55], [6.02, 10.66, 6.24], [3.14, 3.39, 5.37], [11.09, 4.47, 5.72], [7.08, 1.73, 8.02], [0.54, 10.43, 6.74], [3.1, 7.72, 0.07], [2.99, 4.99, 10.92], [10.32, 6.48, 7.79], [6.53, 1.73, 10.75], [1.21, 2.45, 1.81], [5.74, 3.69, 6.23], [9.86, 3.11, 0.73], [4.22, 7.85, 2.78], [2.35, 2.67, 8.02], [5.92, 9.47, 4.13], [3.7, 1.24, 10.38], [7.76, 2.34, 4.97], [6.39, 5.95, 9.22], [0.13, 3.85, 8.18], [9.12, 9.37, 0.51], [10.04, 3.04, 3.49], [2.75, 11.04, 5.59], [6.73, 6.9, 3.72], [9.88, 6.71, 4.43], [10.71, 0.52, 8.45], [0.19, 10.63, 10.73], [2.38, 10.27, 9.15], [9.44, 2.07, 7.01], [4.55, 1.55, 7.41], [3.85, 8.87, 5.45], [8.84, 10.9, 6.64], [7.85, 4.34, 10.78], [10.76, 8.1, 2.36], [1.65, 6.92, 1.96], [7.7, 0.11, 3.86], [11.19, 5.17, 3.13], [6.99, 10.49, 1.02], [3.91, 6.48, 8.85], [4.09, 10.14, 0.42], [1.53, 9.67, 1.66], [8.41, 1.29, 1.94], [6.74, 3.41, 1.69], [0.54, 4.9, 0.59], [8.22, 4.84, 3.3], [9.3, 6.63, 10.18], [4.82, 1.29, 4.56], [2.05, 8.1, 7.42], [9.03, 1.77, 10.13], [5.23, 10.87, 9.23], [2.39, 5.3, 6.83], [0.2, 7.77, 11.11], [10.4, 10.79, 2.08], [8.07, 10.56, 9.41], [5.62, 5.59, 0.41], [8.51, 9.17, 3.57], [0.76, 1.87, 5.9], [8.37, 4.14, 8.13], [6.9, 8.18, 10.43], [7.76, 6.47, 1.33], [4.92, 3.49, 9.43], [1.15, 6.34, 9.41], [10.82, 8.8, 8.81], [7.75, 8.3, 5.85], [8.64, 4.66, 5.79], [4.87, 4.93, 3.39], [4.78, 6.6, 5.54]], "Ta": [[3.27, 8.88, 1.56], [1.7, 6.34, 0.08], [7.52, 3.22, 6.57], [7.95, 2.74, 0.29], [7.59, 10.14, 5.37], [0.43, 7.0, 3.48], [10.63, 0.73, 6.28], [4.51, 10.72, 4.77], [1.49, 3.54, 6.74], [0.51, 10.29, 8.89], [6.69, 5.28, 2.42], [8.48, 10.59, 2.2], [3.69, 5.27, 4.85], [2.04, 9.25, 5.98], [4.78, 5.22, 10.05], [5.24, 1.53, 9.13], [11.04, 9.35, 0.86], [7.57, 6.37, 10.74], [11.13, 3.64, 1.92], [9.97, 4.76, 7.34], [8.69, 0.82, 8.64]]}}, "density": {"method": "The volume that VASP's r²SCAN+rVV10 gave after the learned potential's quench.", "known_error": "It was 4% from the measured density (root mean square) in 45 oxide glasses and dense films.", "g_per_cm3": 6.56}, "thermal_conductivity": {"method": "Calculated by the harmonic theory of Allen and Feldman, in r²SCAN+rVV10 without spin, by our plane-wave PAW DFT code. That relaxed the cell's atoms again at its volume, to 0.003 eV/Å, and found its force constants by perturbation theory, at 500 eV and Γ. They were interpolated to 4×4×4 wavevectors, with the long-ranged forces of the Born charges. A mode's diffusivity sums its couplings to the others by the heat flux, and we gave that sum's delta function a Gaussian's standard deviation of 1.1 meV, which is four spacings of the lower half of the modes. The modes have Bose–Einstein statistics, and the structure is frozen at every temperature. Anharmonicity, the long free paths of sound waves, any electrons' heat and a film's interfaces are left out.", "known_error": "It usually reads low, and it failed its check on films. For about 55 bulk oxide glasses at room temperature, it gave a median 0.8 of the measured value, and 0.65 to 1.1 for eight in ten. About a quarter of those were measured as diffusivities, which we multiplied by our own heat capacities. For 19 oxide and nitride films the median was 0.8 too, but that range was 0.5 to 1.6, and it predicted the changes between one laboratory's films no better than assuming none. In–Zn and In–Ga–Zn oxides read 0.45 to 0.75, and no oxide of Hf or Zr could be checked. Other temperatures are nearly unchecked, and the cold values can be much lower still, as Si₃N₄'s was at 100 K.", "at_300_k_w_per_m_k": 0.624, "along_x_y_and_z_at_300_k_w_per_m_k": [0.654, 0.626, 0.591], "by_temperature_w_per_m_k": {"100 K": 0.315, "150 K": 0.428, "200 K": 0.513, "250 K": 0.576, "300 K": 0.624, "400 K": 0.686, "500 K": 0.723, "600 K": 0.745}}, "dielectric_response": {"method": "Perturbation theory in r²SCAN+rVV10 by our DFT code, on a shifted 2×2×2 mesh, with the ions' part from the harmonic modes at Γ. One soft mode can dominate that part in a cell.", "known_error": "These weren't themselves checked against measurements. In 356 oxide cells both constants were a median 2% above those of a method in VASP, whose static constant erred by about 25% against measured oxides. That one was 1.6 to 1.8 times too high for five of nine films with much La or Zr, and only 0.4 to 0.6 of the four highest measured constants, those of Nb₂O₅, SrTa₂O₆, LaLuO₃ and a bismuth borate.", "electronic_dielectric_constant": 3.73, "static_dielectric_constant": 15.9, "mean_born_charges_e": {"Al": 3.23, "Ba": 2.83, "O": -2.24, "Ta": 5.55}}, "run_times": ["r²SCAN+rVV10 relaxation, perturbation theory with a field and Allen–Feldman sums in our DFT code (104 atoms): 660 s on 16 vCPUs (AMD EPYC)."]}